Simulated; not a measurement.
{"formula": "MgSe2", "space_group": "Pa-3", "property": "lattice thermal conductivity", "of": {"temperature_K": 600}, "method": {"name": "the phonons' Boltzmann equation with three-phonon, four-phonon and isotope scattering, and wave-like tunnelling between branches, on forces from r²SCAN", "program": "The DFT code, phono3py 4.13 and FourPhonon 1.3, with our own scripts for the force constants", "known_error": "In our test of r²SCAN near 300 K on 44 crystals that are bonded in three dimensions, it lay typically 13% above single crystals' measured values and 50% above polycrystals', and one in ten was off by a factor of 2."}, "notes": ["The conductivity is a mean over directions, for the perfect lattice as it is at 0 K, whether or not that survives to this temperature.", "The force constants were fitted to the forces in 62 randomly displaced supercells, with Born charges found by perturbation theory with r²SCAN.", "The strongest bonds set the cubic forces' share, which says little of a loosely held atom.", "The carriers' medians are weighted by the heat that each mode carries, and that of the free path needn't be the product of the other two. These medians follow whichever modes still carry the heat, so more scattering can raise them.", "Branches are counted from the lowest at each wavevector.", "The phonons' mesh has 729 wavevectors, and a listed mode's share of the heat is that of all its equivalent wavevectors together. The modes nearest Γ also stand for the longer waves that the mesh misses, so their shares, and those of the lowest frequencies, depend on the mesh. The four-phonon rates are sampled at random, so the lifetime and share of a mode that is scattered mostly that way can be far off.", "Tunnelling between branches is in the conductivity, and is left out of the shares of the heat and of the medians.", "The grains' walls are taken to scatter every phonon.", "Wavevectors q are in the reciprocal axes of the conventional cell.", "The remaining notes are on the crystal's structure and ground state.", "The gap in r²SCAN is typically 20 to 30% too narrow, by our tests."], "structure": {"cell": {"a": 6.473}, "sites": [["Mg", "4a", 0, 0, 0], ["Se", "8c", 0.394, 0.394, 0.394]], "relaxed_in": "r²SCAN", "starting_structure": "a calculated one from the Materials Project"}, "values": {"conductivity_W_per_m_K": 3.0, "isotopically_pure_conductivity_W_per_m_K": 3.1, "conductivity_in_100_nm_grains_W_per_m_K": 2.5, "frequency_below_which_heat_is_carried_in_100_nm_grains_cm-1": {"50%": 69, "90%": 110}, "percent_of_heat_by_the_lowest_three_branches_in_100_nm_grains": 63, "lattice_thermal_diffusivity_mm2_per_s": 1.7, "isochoric_heat_capacity_MJ_per_m3_K": 1.8, "heat_carriers": {"median_free_path_nm": 17, "median_speed_km_per_s": 2.0, "median_lifetime_ps": 8.7, "percent_of_heat_capacity_that_carries_half_the_heat": 2.9}, "frequency_below_which_heat_is_carried_cm-1": {"50%": 64, "90%": 104}, "percent_of_heat_by_frequency_cm-1": {"0 to 20": 4, "20 to 40": 14, "40 to 60": 23, "60 to 80": 28, "80 to 100": 18, "100 to 120": 6, "120 to 140": 3, "over 140": 3}, "percent_of_heat_by_branch": {"1": 26, "2": 18, "3": 24, "4": 7, "5": 5, "6": 2, "7 to 36": 18}, "modes_that_carry_the_most_heat": [{"branch": 3, "at": "q = (1/9, 1/9, 0)", "equivalent_wavevectors": 12, "frequency_cm-1": 37, "speed_km_per_s": 4.5, "lifetime_ps": 13, "percent_of_heat": 3.6}, {"branch": 3, "at": "q = (2/9, 1/9, 1/9)", "equivalent_wavevectors": 24, "frequency_cm-1": 63, "speed_km_per_s": 3.9, "lifetime_ps": 10.0, "percent_of_heat": 3.2}, {"branch": 3, "at": "q = (1/9, 1/9, 1/9)", "equivalent_wavevectors": 8, "frequency_cm-1": 46, "speed_km_per_s": 4.4, "lifetime_ps": 20, "percent_of_heat": 3.1}, {"branch": 2, "at": "q = (1/9, 0, 0)", "equivalent_wavevectors": 6, "frequency_cm-1": 16, "speed_km_per_s": 2.7, "lifetime_ps": 37, "percent_of_heat": 2.2}, {"branch": 1, "at": "q = (1/9, 0, 0)", "equivalent_wavevectors": 6, "frequency_cm-1": 16, "speed_km_per_s": 2.7, "lifetime_ps": 36, "percent_of_heat": 2.1}, {"branch": 3, "at": "q = (2/9, 2/9, 1/9)", "equivalent_wavevectors": 24, "frequency_cm-1": 74, "speed_km_per_s": 3.3, "lifetime_ps": 9.3, "percent_of_heat": 2.0}, {"branch": 3, "at": "q = (1/9, 0, 0)", "equivalent_wavevectors": 6, "frequency_cm-1": 27, "speed_km_per_s": 4.6, "lifetime_ps": 11, "percent_of_heat": 2.0}, {"branch": 1, "at": "q = (1/9, 1/9, 0)", "equivalent_wavevectors": 12, "frequency_cm-1": 22, "speed_km_per_s": 2.7, "lifetime_ps": 18, "percent_of_heat": 1.8}], "heat_capacity_weighted_anharmonic_linewidth_percent_of_frequency": 3.4, "that_linewidth_without_four_phonon_scattering_percent": 1.8, "cubic_forces_at_classical_thermal_displacements_percent_of_harmonic": 28, "four_phonon_percent_of_heat_carrying_phonons_scattering": 17, "tunnelling_percent_of_conductivity": 7}, "ground_state": {"method": "r²SCAN", "program": "dft", "energy_above_hull_meV_per_atom": 0, "magnetic_order": "none"}, "notes_on_the_results": {"notes": ["The conductivity would be 22% higher without four-phonon scattering, and 1% lower in the relaxation-time approximation.", "Our own correction for the longest sound waves, which phono3py's mesh samples poorly, gives 6% of the conductivity.", "Tunnelling isn't calculated again for the mean values without four-phonon scattering, with one isotope of each element and in grains, but is held at 0.20 W/(m K).", "By the fitted force constants, the lowest optical mode at Γ is 82 cm⁻¹, with 84% of its kinetic energy on Se and 16% on Mg; and the lowest mode of the waves that double the cell, at X, is 61 cm⁻¹, moving the atoms mostly across the wavevector, with 87% of its kinetic energy on Se and 13% on Mg.", "A separate calculation of its harmonic spectrum, by frozen waves, found no imaginary mode at its own wavevectors."]}, "run_times": {"this_property": ["Drawing of randomly displaced supercells: 1 s on 4 vCPUs (AMD EPYC).", "r²SCAN single point, 46 runs: from 10 s (48 atoms, 6 k-points) to 30 s (60 atoms, 2×2×2 k-mesh) on 16 vCPUs (AMD EPYC), summing to 14 min.", "r²SCAN single point, 20 runs: from 18 s to 28 s (both of those: 48 atoms, 4 k-points) on 4 vCPUs (AMD EPYC), summing to 7.5 min.", "r²SCAN DFPT permittivity and Born charges with their ground state (12 atoms, 54 k-points, further k-points of its own for the field's response): 11 s on 16 vCPUs (AMD EPYC).", "phono3py and FourPhonon, phonon Boltzmann transport with three-phonon scattering and randomly sampled four-phonon processes, after a fit of force constants to given forces (12 atoms, 729 three-phonon q-points): 1.7 min on 16 vCPUs (AMD EPYC).", "Together these used 4.8 vCPU-hours."]}}